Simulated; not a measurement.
{"formula": "AgNi(CO3)2", "space_group": "C2/c", "property": "a calculation that gave no result", "of": {"calculation": "a fit to the energies of spin orders", "settings": {"transition": "Néel"}}, "method": {"name": "a fit to the energies of spin orders, for the crystal as relaxed in r²SCAN+U (U = 2.4 eV on Ni)", "program": "The DFT code for the ground state"}, "notes": ["The remaining notes are on the crystal's structure and ground state.", "r²SCAN+U can choose the wrong magnetic order, or give one to a crystal that really has none."], "caution": "The crystal's structure or ground state is in some doubt; see the notes after the results.", "structure": {"cell": {"a": 7.752, "b": 9.583, "c": 5.886, "beta": 105.93}, "sites": [["Ag", "4e", 0, 0.1214, 0.25], ["Ni", "4e", 0, 0.5891, 0.25], ["C", "8f", 0.2448, 0.1501, 0.7518], ["O", "8f", 0.1181, 0.4148, 0.1156], ["O", "8f", 0.1285, 0.0758, 0.6067], ["O", "8f", 0.2259, 0.2824, 0.7582]], "relaxed_in": "r²SCAN+U (U = 2.4 eV on Ni)", "starting_structure": "a calculated one from the Alexandria database"}, "ground_state": {"method": "r²SCAN+U", "program": "dft", "energy_above_hull_meV_per_atom": 82, "magnetic_order": "antiferromagnetic"}, "notes_on_the_results": {"notes": ["The calculation in r²SCAN+U (U = 2.4 eV on Ni) gave no ordering temperature. The couplings were to be fitted to the energies of collinear orders. 13 runs were made, in cells of up to 40 atoms, of which 6 are left out, for moments that changed their sizes or directions. The k-meshes have 48 to 96 points. That leaves too few to fix the couplings, so there are no values. Spins that turn over or change size with their order don't follow a Heisenberg model.", "The remaining notes are on the crystal's structure and ground state.", "The crystal has moments on Ag, which has no U, and in our tests on such compounds the gap in r²SCAN+U was typically a third of HSE06's."]}, "run_times": {"this_calculation": ["r²SCAN+U single point, 13 runs (spin-polarised): from 14 s (20 atoms, 96 k-points) to 42 s (40 atoms, 60 k-points) on 16 vCPUs (AMD EPYC), summing to 4.7 min."]}}